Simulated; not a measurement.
{"material": "amorphous SiO₂/largely crystalline HfO₂ with an oxide layer of 75% V and 25% Ti", "family": "dipole layers between amorphous silica and largely crystalline hafnia", "design": {"dopant": "V", "codopant": "Ti", "share": 25}, "added_cations_1e14_per_cm2": {"Ti": 1.81, "V": 5.44}, "method": "Learned potentials made this structure. NEP89 quenched the two films, and PET-MAD relaxed them, and then, with every mass set to 25 u, melted the middle of the stack at 5000 K, held it at 3200 K for 4.5 ps, cooled it to 1400 K in 9 ps and then to 100 K, and relaxed it. r²SCAN at 500 eV (PAW, Γ point, dipole correction) then relaxed it for up to 12 steps, towards 0.12 eV/Å. Atoms tagged 0 stayed where the potentials put them, and those tagged 2 moved as one body. The undoped stacks' and crystalline oxides' values were calculated beforehand in the DFT code, with the same PAW files. A threshold shift is the vacuum step of a blank, which is the same stack with a layer of HfO₂, less this stack's.", "check_against_measurements": "This method missed its check: for six elements, differences between mean shifts were 0.32 V off, where 0.25 was allowed and predicting no change gives 0.44. That supports a large change's direction, and not its size. The other quantities are unchecked. Measured with Ti alone, in other stacks: about +0.25 V for 1 nm of its oxide (Maeng et al., Applied Physics Letters 96, 082905, 2010). No measured shift was compared for V.", "limits": "There is no silicon channel, gate metal or fixed charge, and the layer was put at the interface by hand. The potentials have no explicit long-range electrostatics. PET-MAD's energies favour large dipoles more than r²SCAN's do, so it probably exaggerates differences between layers. The slab's free faces can set its gap. The melt's height is fixed by an assumed volume for each oxide, which the added thickness mostly repeats.", "note": "This is one small glass. Its step scatters from glass to glass by 0.6 to 1.2 V, depending on the layer, so only the mean of many is a prediction. A state's shares are as the DFT code divides it among the atoms, and another division would give other shares.", "zero_of_the_shifts": "The blank only adds HfO₂ to HfO₂, which should shift nothing, yet its vacuum step lies 0.26 ± 0.05 V from that of the stack with no layer, for an unknown cause. So the zero of these shifts is unsure by about that much, and those from the blank were mostly more negative than the measured ones. This layer's mean shift is negative from the blank and positive from the stack with no layer, so the calculation doesn't show which way it moves a threshold.", "threshold_shift_of_all_cells_V": {"mean": -0.222, "standard_error": 0.061, "cells": 125, "mean_from_the_stack_with_no_layer": 0.061}, "r2SCAN": {"vacuum_step_hafnia_less_silica_eV": -1.559, "slab_gap_eV": 2.158, "highest_filled_state_shares": {"O": 0.94, "Si": 0.01, "Hf": 0.03, "V": 0.01, "Ti": 0.01}, "lowest_empty_state_shares": {"O": 0.27, "Si": 0.01, "Hf": 0.01, "V": 0.67, "Ti": 0.04}, "threshold_shift_V": -0.385, "largest_force_left_eV_per_angstrom": 0.096, "dopants": {"Ti": {"effective_coordination_number": 4.35, "oxygen_bond_angstrom": 1.865, "share_of_its_oxygens_on_Si": 0.56, "share_of_its_oxygens_on_Hf": 0.33}, "V": {"effective_coordination_number": 3.73, "oxygen_bond_angstrom": 1.714, "share_of_its_oxygens_on_Si": 0.22, "share_of_its_oxygens_on_Hf": 0.48}}, "Si_O_Si_bridges": 41, "oxygens_on_one_Si": 14, "O_O_bonds": 0}, "structure_from_the_learned_potentials": {"cell_angstrom": [10.5, 10.5, 30.0], "elements": "O O O O O Si Si O Si Si Si Si O O O O O O Si O O O Si O Si Si O Si Si O O O O O O Si O O O O Si O O O O Si Si Si O O O Si Si Si O O O O O O O Si O O O Si O O Si Si O O Hf Hf O Hf Hf O Hf O O O O O Hf O O O O Hf O O Hf Hf Hf Hf Hf O Hf O O Hf Hf O O O O O O O O Hf O O Hf O Hf O O O O O Hf O O Hf O O O O O Hf O O O O Hf O Hf O O O Hf O V O O Ti O O O V V O O O O O V V O Ti O O O O O O V O O", "tags": "111000101010110100111100010011000101110011101011010100111101110001110000212121122211121111122121111122212111222222222221211111122122211121121222111111111111111111111111111", "positions_angstrom": [[7.776, 1.574, 11.263], [0.244, 8.939, 8.906], [3.022, 5.43, 15.63], [3.056, 2.138, 5.469], [9.836, 2.84, 7.761], [6.588, 8.017, 8.718], [6.829, 4.722, 13.269], [6.633, 6.939, 7.514], [1.707, 9.176, 9.632], [5.746, 5.693, 7.026], [6.266, 2.158, 11.412], [9.728, 3.36, 6.207], [9.02, 9.828, 10.724], [2.845, 2.29, 14.586], [7.892, 8.933, 8.564], [1.657, 10.246, 10.829], [4.562, 0.267, 6.636], [6.863, 2.815, 7.702], [5.891, 7.164, 11.622], [2.256, 2.056, 11.974], [9.559, 1.558, 17.448], [6.464, 7.239, 10.115], [1.737, 2.535, 6.302], [1.404, 1.349, 7.378], [3.181, 6.99, 6.882], [1.959, 6.363, 9.478], [0.522, 5.616, 8.711], [4.098, 9.515, 7.503], [8.861, 0.505, 11.833], [5.905, 8.711, 12.114], [2.936, 9.624, 8.654], [5.341, 8.984, 8.392], [10.031, 4.957, 6.332], [10.303, 1.19, 12.066], [1.696, 6.51, 6.48], [1.141, 1.234, 11.177], [1.782, 7.715, 10.346], [2.256, 6.569, 13.142], [3.284, 7.019, 8.516], [5.412, 4.876, 8.387], [5.182, 10.008, 12.763], [0.674, 1.889, 9.779], [6.32, 3.43, 12.42], [1.871, 3.975, 7.071], [3.36, 4.245, 12.811], [6.883, 3.196, 6.107], [10.424, 2.906, 17.402], [2.322, 3.042, 13.273], [3.531, 8.483, 6.38], [9.466, 2.078, 14.53], [0.426, 2.668, 5.347], [3.114, 5.647, 12.047], [5.512, 3.273, 8.502], [0.095, 1.511, 8.334], [2.393, 5.298, 10.621], [6.812, 6.129, 12.453], [0.874, 3.719, 13.53], [0.386, 5.822, 14.951], [6.562, 4.777, 5.977], [5.369, 0.892, 11.934], [8.505, 10.439, 13.308], [9.254, 9.569, 9.138], [9.449, 0.382, 8.236], [4.343, 6.039, 6.302], [8.344, 2.953, 5.499], [9.133, 0.518, 14.72], [5.637, 2.719, 10.019], [4.408, 6.526, 11.693], [0.892, 5.282, 7.172], [4.426, 1.811, 6.26], [4.299, 2.592, 7.683], [5.72, 2.302, 5.412], [7.297, 1.776, 24.223], [0.206, 2.54, 20.624], [2.045, 0.632, 24.643], [0.216, 8.053, 20.381], [3.797, 1.783, 24.223], [5.57, 9.438, 20.983], [8.825, 0.409, 18.966], [2.042, 5.886, 24.651], [0.294, 3.036, 22.644], [9.044, 8.326, 24.592], [5.642, 6.924, 20.707], [2.043, 9.37, 20.993], [3.766, 2.805, 20.487], [5.549, 0.632, 24.646], [5.528, 4.2, 20.974], [3.796, 6.663, 19.073], [1.036, 8.879, 18.666], [7.204, 2.804, 20.521], [8.858, 1.631, 20.732], [0.292, 5.561, 22.836], [3.792, 7.036, 24.221], [2.145, 0.117, 19.323], [9.045, 9.694, 23.114], [5.557, 5.491, 19.272], [7.339, 8.11, 20.538], [7.285, 4.288, 19.096], [8.985, 5.35, 19.392], [8.726, 6.868, 16.245], [9.042, 5.884, 24.653], [0.294, 1.779, 24.224], [5.546, 9.697, 23.118], [1.984, 4.2, 20.871], [5.544, 5.888, 24.65], [1.937, 6.85, 20.677], [4.333, 7.936, 14.971], [2.135, 1.662, 20.781], [7.297, 0.311, 22.825], [5.544, 3.074, 24.598], [9.045, 3.071, 24.606], [2.044, 9.7, 23.114], [2.041, 8.327, 24.586], [0.294, 8.287, 22.634], [7.295, 7.033, 24.223], [0.294, 0.314, 22.828], [9.044, 4.443, 23.131], [7.304, 3.034, 22.645], [5.541, 8.328, 24.592], [3.704, 1.491, 18.707], [3.795, 8.288, 22.634], [9.341, 9.327, 17.488], [3.09, 1.744, 16.499], [3.823, 4.263, 19.085], [3.599, 9.631, 12.974], [5.517, 0.233, 19.208], [10.381, 10.141, 15.25], [7.299, 8.283, 22.636], [3.793, 5.56, 22.837], [1.513, 2.76, 17.103], [3.798, 0.314, 22.83], [5.544, 4.448, 23.128], [2.046, 3.073, 24.598], [7.133, 1.529, 18.895], [9.075, 4.142, 21.037], [5.433, 5.618, 17.139], [0.293, 7.035, 24.22], [9.02, 6.785, 20.856], [3.832, 8.092, 20.539], [9.043, 0.627, 24.644], [9.136, 9.374, 20.78], [7.296, 5.56, 22.837], [2.042, 4.446, 23.127], [3.796, 3.036, 22.641], [8.399, 7.767, 17.49], [1.378, 5.532, 18.382], [1.752, 0.228, 17.227], [9.835, 3.841, 14.55], [5.433, 1.645, 20.708], [10.24, 3.622, 18.903], [5.469, 0.348, 17.055], [3.216, 9.023, 14.615], [2.43, 5.496, 19.555], [7.878, 0.431, 15.779], [3.883, 9.434, 19.073], [3.416, 10.348, 15.567], [4.564, 3.235, 16.452], [5.799, 10.229, 14.253], [1.848, 6.451, 14.849], [4.713, 4.802, 15.905], [9.785, 7.096, 18.585], [0.654, 9.395, 16.782], [0.268, 0.814, 19.525], [7.216, 9.471, 19.019], [9.778, 3.979, 16.375], [5.774, 4.881, 14.523], [1.699, 8.162, 15.5], [8.339, 4.522, 13.776], [6.405, 10.059, 15.892], [6.845, 8.56, 16.478], [7.339, 6.792, 18.78]]}, "structure_after_r2SCAN": {"cell_angstrom": [10.5, 10.5, 30.0], "elements": "O O O O O Si Si O Si Si Si Si O O O O O O Si O O O Si O Si Si O Si Si O O O O O O Si O O O O Si O O O O Si Si Si O O O Si Si Si O O O O O O O Si O O O Si O O Si Si O O Hf Hf O Hf Hf O Hf O O O O O Hf O O O O Hf O O Hf Hf Hf Hf Hf O Hf O O Hf Hf O O O O O O O O Hf O O Hf O Hf O O O O O Hf O O Hf O O O O O Hf O O O O Hf O Hf O O O Hf O V O O Ti O O O V V O O O O O V V O Ti O O O O O O V O O", "tags": "111000101010110100111100010011000101110011101011010100111101110001110000212121122211121111122121111122212111222222222221211111122122211121121222111111111111111111111111111", "positions_angstrom": [[7.78, 1.587, 11.218], [0.242, 8.932, 8.895], [2.998, 5.49, 15.553], [3.056, 2.138, 5.469], [9.836, 2.84, 7.761], [6.588, 8.017, 8.718], [6.806, 4.736, 13.241], [6.633, 6.939, 7.514], [1.702, 9.177, 9.621], [5.746, 5.693, 7.026], [6.272, 2.17, 11.391], [9.728, 3.36, 6.207], [9.02, 9.833, 10.716], [2.786, 2.332, 14.549], [7.892, 8.933, 8.564], [1.644, 10.25, 10.814], [4.562, 0.267, 6.636], [6.863, 2.815, 7.702], [5.867, 7.183, 11.612], [2.246, 2.073, 11.95], [9.48, 1.638, 17.394], [6.453, 7.248, 10.114], [1.737, 2.535, 6.302], [1.404, 1.349, 7.378], [3.181, 6.99, 6.882], [1.955, 6.367, 9.467], [0.522, 5.616, 8.711], [4.098, 9.515, 7.503], [8.854, 0.521, 11.808], [5.883, 8.726, 12.109], [2.936, 9.624, 8.654], [5.341, 8.984, 8.392], [10.031, 4.957, 6.332], [10.3, 1.189, 12.06], [1.696, 6.51, 6.48], [1.135, 1.237, 11.166], [1.773, 7.718, 10.336], [2.194, 6.585, 13.091], [3.284, 7.019, 8.516], [5.412, 4.876, 8.387], [5.15, 10.031, 12.725], [0.657, 1.898, 9.778], [6.329, 3.434, 12.399], [1.871, 3.975, 7.071], [3.346, 4.275, 12.793], [6.883, 3.196, 6.107], [10.349, 2.984, 17.344], [2.29, 3.084, 13.227], [3.531, 8.483, 6.38], [9.452, 2.114, 14.505], [0.426, 2.668, 5.347], [3.092, 5.671, 12.027], [5.512, 3.273, 8.502], [0.095, 1.511, 8.334], [2.391, 5.3, 10.601], [6.782, 6.143, 12.436], [0.844, 3.775, 13.462], [0.334, 5.871, 14.918], [6.562, 4.777, 5.977], [5.372, 0.903, 11.896], [8.465, 10.484, 13.285], [9.254, 9.566, 9.13], [9.449, 0.382, 8.236], [4.343, 6.039, 6.302], [8.344, 2.953, 5.499], [9.083, 0.565, 14.697], [5.625, 2.723, 10.012], [4.379, 6.563, 11.69], [0.892, 5.282, 7.172], [4.426, 1.811, 6.26], [4.299, 2.592, 7.683], [5.72, 2.302, 5.412], [7.198, 1.851, 24.149], [0.112, 2.611, 20.564], [1.945, 0.708, 24.569], [0.117, 8.122, 20.33], [3.697, 1.858, 24.149], [5.474, 9.509, 20.908], [8.736, 0.486, 18.892], [1.942, 5.962, 24.577], [0.194, 3.111, 22.57], [8.945, 8.401, 24.518], [5.554, 7.003, 20.639], [1.942, 9.438, 20.922], [3.673, 2.887, 20.415], [5.45, 0.708, 24.572], [5.435, 4.278, 20.899], [3.71, 6.747, 19.002], [0.954, 8.942, 18.608], [7.107, 2.878, 20.447], [8.76, 1.706, 20.657], [0.192, 5.637, 22.762], [3.692, 7.112, 24.146], [2.046, 0.199, 19.268], [8.945, 9.769, 23.04], [5.467, 5.57, 19.21], [7.247, 8.182, 20.466], [7.199, 4.366, 19.027], [8.9, 5.417, 19.318], [8.679, 6.94, 16.171], [8.942, 5.96, 24.579], [0.194, 1.854, 24.15], [5.446, 9.772, 23.044], [1.889, 4.285, 20.782], [5.444, 5.964, 24.576], [1.829, 6.916, 20.585], [4.272, 7.974, 14.924], [2.044, 1.741, 20.723], [7.197, 0.386, 22.751], [5.444, 3.15, 24.524], [8.946, 3.146, 24.532], [1.944, 9.775, 23.04], [1.942, 8.403, 24.512], [0.194, 8.363, 22.56], [7.195, 7.108, 24.149], [0.194, 0.39, 22.754], [8.944, 4.518, 23.057], [7.204, 3.109, 22.57], [5.441, 8.404, 24.518], [3.614, 1.57, 18.65], [3.696, 8.364, 22.56], [9.264, 9.389, 17.423], [3.01, 1.792, 16.452], [3.742, 4.342, 19.008], [3.562, 9.674, 12.916], [5.427, 0.308, 19.157], [10.338, 10.188, 15.206], [7.2, 8.358, 22.562], [3.694, 5.636, 22.763], [1.435, 2.829, 17.031], [3.698, 0.39, 22.756], [5.445, 4.524, 23.054], [1.947, 3.149, 24.524], [7.04, 1.608, 18.831], [8.981, 4.216, 20.961], [5.362, 5.681, 17.076], [0.193, 7.11, 24.146], [8.929, 6.851, 20.793], [3.731, 8.164, 20.464], [8.944, 0.703, 24.57], [9.046, 9.45, 20.699], [7.197, 5.636, 22.763], [1.942, 4.522, 23.053], [3.697, 3.111, 22.567], [8.336, 7.82, 17.425], [1.319, 5.581, 18.272], [1.657, 0.304, 17.186], [9.811, 3.882, 14.5], [5.336, 1.724, 20.65], [10.171, 3.698, 18.841], [5.384, 0.406, 17.007], [3.173, 9.075, 14.562], [2.348, 5.569, 19.47], [7.822, 0.476, 15.748], [3.785, 9.517, 19.016], [3.344, 10.392, 15.533], [4.498, 3.275, 16.411], [5.733, 10.259, 14.225], [1.792, 6.5, 14.799], [4.666, 4.834, 15.85], [9.721, 7.157, 18.516], [0.593, 9.436, 16.745], [0.172, 0.888, 19.472], [7.125, 9.544, 18.955], [9.697, 4.058, 16.32], [5.748, 4.879, 14.487], [1.658, 8.207, 15.428], [8.321, 4.559, 13.734], [6.341, 10.113, 15.861], [6.773, 8.616, 16.435], [7.263, 6.87, 18.709]]}, "run_times": ["melt and quench of 2 cells with the learned potential PET-MAD, 64 runs (171 atoms): 2,806 to 5,474 s each on 4 vCPUs (AMD EPYC, Intel Xeon).", "r²SCAN relaxation, 127 runs (171 atoms): 115 to 875 s each on 16 vCPUs (AMD EPYC, Intel Xeon).", "HSE06 single point, 4 runs (171 atoms): 516 to 1,240 s each on 16 vCPUs (AMD EPYC, Intel Xeon)."]}